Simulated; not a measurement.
{"formula": "NaScO2", "space_group": "R-3m", "property": "large polarons", "method": {"name": "r²SCAN, by Fröhlich's model and Feynman's solution of it, from the band masses, the Born charges and the vibrations at Γ", "program": "dft", "known_error": "In our tests on six simple semiconductors and halides, the electrons' coupling lay within 20% of the value that follows from measurements in five (listed by Devreese, arXiv:cond-mat/0004497) and was half of it in CuCl (whose measured phonon we took from memory), and holes, edges of d or f bands and compounds of Pb, Bi or Po weren't tested."}, "notes": ["Masses are in electron masses, at the polar phonons' energy from each band edge, and α is the Fröhlich coupling. The model leaves out short-range forces, which can trap a carrier whatever its α.", "Here k is in the reciprocal vectors of the cell that is given.", "The remaining notes are on the crystal's structure and ground state.", "The gap in r²SCAN is typically 20 to 30% too narrow, by our tests."], "caution": "Some of these results are doubtful; see the notes after them.", "structure": {"cell": {"a": 3.156, "c": 16.187}, "sites": [["Na", "3a", 0, 0, 0], ["Sc", "3b", 0, 0, 0.5], ["O", "6c", 0, 0, 0.2349]], "relaxed_in": "r²SCAN", "starting_structure": "a measured one from the Crystallography Open Database"}, "values": {"electron_frohlich_coupling": 3.16, "electron_polaron_binding_meV": 254, "electron_polaron_mass_m_e": 2.5, "hole_frohlich_coupling": 3.63, "hole_polaron_binding_meV": 290, "hole_polaron_mass_m_e": 4.8, "mean_longitudinal_polar_phonon_meV": 77}, "ground_state": {"method": "r²SCAN", "program": "dft", "energy_above_hull_meV_per_atom": 0, "magnetic_order": "none"}, "notes_on_the_results": {"notes": ["ε∞ is 3.56 and ε₀ is 14.6, and 1/ε∞ − 1/ε₀, as a mean over directions, is 0.210. The longitudinal polar modes that screen most lie between 60 and 82 meV.", "Electrons, at the zone-boundary point k = (0, 0.5, 1): the conductivity mass is 1.2, and α uses ⟨√m⟩² = 1.3. Summed over the polar modes, α is 3.16, and with a mean phonon of 77 meV the length √(ħ/2mω) is 6.3 Å. The polaron is bound by 254 meV, and its mass is 2.5. By direction and band, the masses run from about 0.76 to 2.5 or more, so one mass stands for them only roughly.", "Holes, at Γ: the conductivity mass is 1.7, and α uses ⟨√m⟩² = 1.6, over 2 bands. Summed over the polar modes, α is 3.63, and with a mean phonon of 76 meV the length √(ħ/2mω) is 5.5 Å. The polaron is bound by 290 meV, and its mass is 4.8. With the band's anisotropy, the coupling is taken to add to the polaron's mass as α = 4.34 would in a round band. The bands' mixing, which is left out, would make the polaron heavier. By direction and band, the masses run from about 0.45 to 6.7 or more, so one mass stands for them only roughly. So heavy a carrier, with so short a length, may really be a small polaron, which this model doesn't describe.", "The remaining notes are on the crystal's structure and ground state.", "Learned potentials relaxed some other structures of this formula and put them higher, and DFT didn't calculate them, so one may still be lower."]}, "run_times": {"this_property": ["r²SCAN DFPT Γ-point phonons, permittivity and Born charges with their ground state (4 atoms, 196 k-points, further k-points of its own for the field's response): 7 s on 4 vCPUs (Intel Xeon 6975P-C).", "r²SCAN single point with band energies, 4 runs (4 atoms, 196 k-points): from 3 s (bands at 6 k-points) to 7 s (bands at 98 k-points) on 4 vCPUs (Intel Xeon), summing to 20 s.", "Together these used 1.8 vCPU-minutes."]}}